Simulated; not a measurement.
{"property": "core-level binding energies and their shifts (XPS)", "surface": "amorphous InGaZnO₄ with 6.9 OH per nm²", "species": "AlMe2(OiPr) (isopropoxodimethylaluminium), adsorbed whole. Its Al is bonded to 1 O of the surface; its O is bonded to 1 Ga of the surface. Within the slab 1 Ga–O bond opened.", "structure_from": "r²SCAN+rVV10 in our DFT code relaxed it, after a search with a learned potential. It's the lowest structure found in which the adsorbate stays whole, and its reactions, which may lead lower, weren't searched for. In that functional it lies at -2.98 eV from the clean slab and the free adsorbate.", "series": ["Core levels after adsorption of compounds of Al on amorphous InGaZnO₄ with 6.9 OH per nm², changing the ligands", "Core levels after adsorption of AlMe2(OiPr) on hydroxylated amorphous oxides, changing the oxide"], "slab": "The slab was cut from a glass that the learned potential PET-MAD-S 1.6 quenched from the melt, and that r²SCAN+rVV10 relaxed to zero stress. Its lower part is held, and carries three split water molecules. That potential placed the water, and annealed the slab, and r²SCAN+rVV10 then chose among several forms. Here its cell has 56 O, 12 Zn, 12 In, 12 Ga, 27 H, Al and 5 C in all, on 1.16 nm², which makes 0.86 of the added species per nm². This is one patch of 1.2 nm² of one glass, whose sites differ from each other and from other patches'. The clean face is metastable, as a rearranged form of a slab of 105 atoms lies about 0.4 eV lower in r²SCAN+rVV10.", "definition": "A binding energy is the energy that takes one electron out of that atom's core shell, with the other electrons relaxed and the nuclei held, as in the main line of an X-ray photoelectron spectrum (XPS). It counts from the clean face's vacuum level, with the substrate's own lines held where they are on the clean face, as spectra are aligned in practice. A measured spectrum counts from the sample's Fermi level, and so lies several eV lower, so it's the distances between the lines here, the substrate's included, that compare with one. A shift is this line less the other, so that a positive one is a higher binding energy. Its initial-state part is the change in the depth of the shell's Kohn–Sham level without a hole, and its final-state part is the rest, which is negative where the hole is better screened. Satellites, multiplets and vibrations are left out.", "method": "Plane-wave PAW DFT in VASP 6.6.1, in r²SCAN, HSE06 and PBEsol, all on that one structure, with a cutoff of 450 eV, real-space projectors, Gaussian smearing of 0.05 eV, the Γ point, and the Coulomb kernel cut off across the vacuum. The PAW files are O, Zn, In_d, Ga_d, H, Al_GW and C. Each energy is the difference of two self-consistent total energies, with and without the hole (ΔSCF). The hole is spherical and has no spin, and the rest of the core is frozen. The runs have no spin. The electron leaves the slab. Our own classical correction turns the thin slab, with a hole in every cell, into a thick solid with one hole. It treats the hole as a charge in a layered dielectric (after Komsa and Pasquarello, Phys. Rev. Lett. 110, 095505, 2013), whose permittivity is the slab's own answer to a field in r²SCAN. With a hole the bands' fillings are held, with few or no empty bands, so VASP's warnings of too few bands and of their order are expected. The energy is minimised until a step gains under 3 meV, or for at most 16 steps (twice, if those still gain over 30), in PBEsol from the ground state's orbitals, and then in each other functional from the last one's. That aims at the state which grows out of the ground state, though where the hole pulls an empty level down, electrons can drift into it. Charges are Bader's, from critic2, and count the hole's own. They're only a rough guide to a shift, since a hole makes its atom's basin swell, and the border between two atoms of one element moves easily. So a species' gain of Bader electrons overstates what the hole draws from the slab, most of all where its atom is bonded to the surface. A bond here is a distance within about 0.4 Å of the sum of two covalent radii.", "scale": "The calculation gives only differences, so each functional is made to match one measured line of each element, which no shift depends on: Al 2p3/2 at 72.7 eV from the Fermi level in aluminium (as given by Preobrajenski et al., 2021), with HSE06 made to match r²SCAN on AlCl3 gas instead; O 1s at 539.9 eV in H2O gas (as given by Ozaki et al., 2016); C 1s at 290.84 eV in CH4 gas (as given by Wang and Chong, 2025); Ga 2p3/2 at 1116.4 eV from the Fermi level in gallium (as given by the X-Ray Data Booklet), with HSE06 made to match r²SCAN on GaMe3 gas instead; In 3d5/2 at 443.9 eV from the Fermi level in indium (as given by the X-Ray Data Booklet), with HSE06 made to match r²SCAN on InMe3 gas instead; Zn 2p3/2 at 1021.8 eV from the Fermi level in zinc (as given by the X-Ray Data Booklet), with HSE06 made to match r²SCAN on ZnMe2 gas instead. ", "known_errors": "Our lab check was on OH, water and small molecules on oxides, half of them on TiO₂. r²SCAN missed 14 measured shifts between two lines of one element in one sample by 0.30 eV on average, or 11% of their mean size (HSE06 by 0.31 eV and PBEsol by 0.29 eV), and by 1.1 at most, and had the right sign in 14 of the 14 of 0.2 eV or more. It missed 4 distances between lines of unlike elements by 0.34 eV on average, or 0.16% (HSE06 by 0.26 eV and PBEsol by 0.53 eV), and by 0.5 at most. That met our own marks. It had no case like this one, with such a species on this sort of substrate, so these values' errors may be larger. The scale of Al, Ga, In and Zn is set in a metallic crystal, and carries over to other materials less well. On such scales r²SCAN's binding energies of gases were off from measurements by -0.1 to +0.1 eV for Sn, -1.2 to -0.3 eV for Ti, -1.1 to -0.3 eV for Cr, +0.3 to +0.4 eV for Fe and +0.2 to +0.9 eV for Co (at most 0.3%), and no other element was tested. A distance between such a line and another element's has that error too, and shifts between like compounds should be surer. On the molecules by which we chose the PAW files, r²SCAN's shifts differed on average from those of all-electron PySCF, whose whole core relaxes, by 0.15 eV for Al (6%; 6 molecules; 0.09 eV in the final-state part alone), 0.03 eV for O (2%; 8 molecules; 0.05 eV in the final-state part alone), 0.05 eV for C (1%; 10 molecules; 0.03 eV in the final-state part alone), 0.04 eV for Ga (2%; 4 molecules; 0.29 eV in the final-state part alone), 0.04 eV for In (2%; 3 molecules; 0.08 eV in the final-state part alone) and 0.14 eV for Zn (6%; 3 molecules; 0.29 eV in the final-state part alone). In tests on a few insulators and semiconductors, a line moved by 0.03 eV on average and 0.16 at most with the holes twice as far apart, at the same coverage (21 holes, in PBEsol); by 0.03 eV on average and 0.10 at most with a thicker slab (9 holes, in PBEsol); by 0.01 eV on average and 0.08 at most with a finer k-mesh (15 holes, in PBEsol); by 0.03 eV on average and 0.13 at most with a cutoff of 600 eV and exact projectors (9 holes, in r²SCAN). Between our thin slabs of one compound, the distance of the substrate's own lines from each other varies by up to about 0.4 eV (0.7 in SrTiO₃). No shift of a surface species from a free molecule was checked against measurements, and such a one also has the error of the face's vacuum level. The lines are for this coverage, and include the field of the species in the other cells. In three PBEsol tests outside metals, a quarter of the coverage moved a line by 0.14 to 0.37 eV, or 14 to 27% of the species' change to the vacuum level. A line also depends on its structure: bonds 0.02 Å shorter moved one molecule's Hf 4f by 0.22 eV.", "substrate": {"about": "Its own lines are of a hole on one atom near the clean slab's middle, which is only 5 Å under its outermost atoms, moved by their initial-state shifts to the mean of that element's atoms there.", "binding_energy_eV": {"In 3d5/2": {"r²SCAN": 448.97, "HSE06": 449.05, "PBEsol": 448.82}, "Ga 2p3/2": {"r²SCAN": 1121.72, "HSE06": 1121.84, "PBEsol": 1121.49}, "Zn 2p3/2": {"r²SCAN": 1025.85, "HSE06": 1025.97, "PBEsol": 1025.75}, "O 1s": {"r²SCAN": 534.55, "HSE06": 534.54, "PBEsol": 534.64}}, "standard_deviation_of_those_atoms'_levels_in_r²SCAN_eV": {"In": 0.35, "Ga": 0.36, "Zn": 0.21, "O": 0.43}, "electronic_permittivity_in_the_slab's_middle_in_r²SCAN": 4.0, "change_of_the_vacuum_level_from_the_clean_face's_in_r²SCAN_eV": 0.12}, "lines": [{"line": "Al 2p3/2", "atom": "Al1", "which_is": "Al in AlMe2(OiPr), bonded to O and 2 C, and to O of the surface", "atoms_like_it_with_itself": 1, "bond_lengths_ang": {"O": [1.85], "C": [1.97, 1.99], "surface O": [1.78]}, "height_over_the_clean_face's_outermost_heavy_atom_ang": 1.2, "binding_energy_eV": {"r²SCAN": 77.68, "HSE06": 77.64, "PBEsol": 77.58}, "shifts": [{"from": "free AlMe2(OiPr)'s Al bonded to O and 2 C", "eV": {"r²SCAN": -1.76, "HSE06": -1.79, "PBEsol": -1.8}, "initial-state_part_in_r²SCAN_eV": -0.62, "final-state_part_in_r²SCAN_eV": -1.14}], "in_r²SCAN": {"bader_charge_without_and_with_the_hole_e": [2.37, 2.59], "species'_gain_of_bader_electrons_with_the_hole": 0.21, "correction_for_the_hole's_images_already_included_eV": 3.11}}, {"line": "O 1s", "atom": "O2", "which_is": "O in AlMe2(OiPr), bonded to C and Al, and to Ga of the surface", "atoms_like_it_with_itself": 1, "bond_lengths_ang": {"C": [1.45], "Al": [1.85], "surface Ga": [1.89]}, "height_over_the_clean_face's_outermost_heavy_atom_ang": 0.6, "binding_energy_eV": {"r²SCAN": 536.81, "HSE06": 536.82, "PBEsol": 536.85}, "shifts": [{"from": "the substrate's own line", "eV": {"r²SCAN": 2.26, "HSE06": 2.28, "PBEsol": 2.21}, "initial-state_part_in_r²SCAN_eV": 1.02, "final-state_part_in_r²SCAN_eV": 1.24}, {"from": "free AlMe2(OiPr)'s O bonded to C and Al", "eV": {"r²SCAN": 0.01, "HSE06": 0.07, "PBEsol": -0.07}, "initial-state_part_in_r²SCAN_eV": 1.18, "final-state_part_in_r²SCAN_eV": -1.17}], "in_r²SCAN": {"bader_charge_without_and_with_the_hole_e": [-1.33, -0.79], "species'_gain_of_bader_electrons_with_the_hole": 0.19, "correction_for_the_hole's_images_already_included_eV": 3.04}}, {"line": "C 1s", "atom": "C3", "which_is": "C in AlMe2(OiPr), bonded to H, O and 2 C", "atoms_like_it_with_itself": 1, "bond_lengths_ang": {"H": [1.1], "O": [1.45], "C": [1.51, 1.52]}, "height_over_the_clean_face's_outermost_heavy_atom_ang": 1.6, "binding_energy_eV": {"r²SCAN": 291.4, "HSE06": 291.5, "PBEsol": 291.36}, "shifts": [{"from": "free AlMe2(OiPr)'s C bonded to H, O and 2 C", "eV": {"r²SCAN": -0.5, "HSE06": -0.44, "PBEsol": -0.58}, "initial-state_part_in_r²SCAN_eV": 0.46, "final-state_part_in_r²SCAN_eV": -0.96}], "in_r²SCAN": {"bader_charge_without_and_with_the_hole_e": [0.48, -0.56], "species'_gain_of_bader_electrons_with_the_hole": 0.13, "correction_for_the_hole's_images_already_included_eV": 3.14}}, {"line": "C 1s", "atom": "C4", "which_is": "C in AlMe2(OiPr), bonded to 3 H and Al", "atoms_like_it_with_itself": 2, "bond_lengths_ang": {"H": [1.09, 1.1, 1.1], "Al": [1.97]}, "height_over_the_clean_face's_outermost_heavy_atom_ang": 2.3, "binding_energy_eV": {"r²SCAN": 288.06, "HSE06": 288.11, "PBEsol": 288.13}, "shifts": [{"from": "free AlMe2(OiPr)'s C bonded to 3 H and Al", "eV": {"r²SCAN": -1.52, "HSE06": -1.5, "PBEsol": -1.55}, "initial-state_part_in_r²SCAN_eV": -0.56, "final-state_part_in_r²SCAN_eV": -0.96}], "in_r²SCAN": {"bader_charge_without_and_with_the_hole_e": [-0.58, -1.34], "species'_gain_of_bader_electrons_with_the_hole": 0.1, "range_of_the_like_atoms'_initial-state_shifts_from_this_one_eV": [0.0, 0.32], "correction_for_the_hole's_images_already_included_eV": 3.24}}, {"line": "C 1s", "atom": "C5", "which_is": "C in AlMe2(OiPr), bonded to 3 H and C", "atoms_like_it_with_itself": 2, "bond_lengths_ang": {"H": [1.09, 1.09, 1.09], "C": [1.51]}, "height_over_the_clean_face's_outermost_heavy_atom_ang": 1.6, "binding_energy_eV": {"r²SCAN": 289.42, "HSE06": 289.47, "PBEsol": 289.38}, "shifts": [{"from": "free AlMe2(OiPr)'s C bonded to 3 H and C", "eV": {"r²SCAN": -0.87, "HSE06": -0.83, "PBEsol": -0.94}, "initial-state_part_in_r²SCAN_eV": 0.03, "final-state_part_in_r²SCAN_eV": -0.9}], "in_r²SCAN": {"bader_charge_without_and_with_the_hole_e": [-0.06, -1.1], "species'_gain_of_bader_electrons_with_the_hole": 0.08, "range_of_the_like_atoms'_initial-state_shifts_from_this_one_eV": [0.0, 0.24], "correction_for_the_hole's_images_already_included_eV": 3.15}}, {"line": "O 1s", "atom": "O6", "which_is": "surface O bonded to Zn and Ga, and to Al of the species", "atoms_like_it_with_itself": 1, "bond_lengths_ang": {"Zn": [1.9], "Ga": [1.93], "species Al": [1.78]}, "height_over_the_clean_face's_outermost_heavy_atom_ang": -0.4, "binding_energy_eV": {"r²SCAN": 535.09, "HSE06": 535.05, "PBEsol": 535.21}, "shifts": [{"from": "the substrate's own line", "eV": {"r²SCAN": 0.55, "HSE06": 0.52, "PBEsol": 0.56}, "initial-state_part_in_r²SCAN_eV": -0.17, "final-state_part_in_r²SCAN_eV": 0.72}], "in_r²SCAN": {"bader_charge_without_and_with_the_hole_e": [-1.42, -0.85], "correction_for_the_hole's_images_already_included_eV": 2.88}}, {"line": "Ga 2p3/2", "atom": "Ga7", "which_is": "surface Ga bonded to 3 O, and to O of the species", "atoms_like_it_with_itself": 1, "bond_lengths_ang": {"O": [1.82, 1.84, 1.88], "species O": [1.89]}, "height_over_the_clean_face's_outermost_heavy_atom_ang": -1.2, "binding_energy_eV": {"r²SCAN": 1122.33, "HSE06": 1122.47, "PBEsol": 1122.09}, "shifts": [{"from": "the substrate's own line", "eV": {"r²SCAN": 0.62, "HSE06": 0.63, "PBEsol": 0.6}, "initial-state_part_in_r²SCAN_eV": 0.25, "final-state_part_in_r²SCAN_eV": 0.37}], "in_r²SCAN": {"bader_charge_without_and_with_the_hole_e": [1.91, 2.3], "correction_for_the_hole's_images_already_included_eV": 2.81}}], "agreement_of_the_functionals": {"shifts_whose_sign_they_agree_on": 7, "shifts_whose_sign_they_disagree_on": 0, "other_shifts_within_0.1_eV_of_zero_in_one_or_more": 1, "their_mean_span": "0.08 eV, or 8% of the shifts' mean size"}, "clean_face's_top_atoms'_binding_energies_in_r²SCAN_eV": ["O bonded to H, Ga and In, 2.7 Å deep: 535.99", "O bonded to H, Ga and In, 0.3 Å deep: 537.20", "Ga bonded to 4 O, 2.0 Å deep: 1121.90", "Ga bonded to 4 O, 2.5 Å deep: 1122.23", "O bonded to H and Ga, 0.0 Å deep: 536.09", "O bonded to H and Ga, 0.4 Å deep: 536.46", "O bonded to H and 2 Zn, 1.8 Å deep: 536.45", "O bonded to H, In and Zn, 0.5 Å deep: 535.83", "Ga bonded to 5 O, 1.8 Å deep: 1122.26"], "structure": {"about": "In Å, with z along the outward normal. The atoms with lines are numbered, and the rest of the species and the slab's nearest atoms follow.", "cell_ang": [[10.829, 0.0, 0.0], [0.318, 10.751, 0.0], [0.0, 0.0, 25.0]], "atoms": ["Al1 0.00 0.00 0.00", "O2 -1.71 -0.44 -0.57", "C3 -2.70 -0.89 0.39", "C4 -0.19 1.65 1.07", "C5 -3.89 0.05 0.39", "O6 0.74 0.26 -1.60", "Ga7 -2.02 -0.27 -2.43", "H -1.06 2.23 0.77", "H 0.69 2.31 1.03", "H -0.34 1.41 2.13", "C 0.65 -1.56 1.05", "H 1.72 -1.54 1.28", "H 0.40 -2.56 0.68", "H 0.16 -1.50 2.03", "C -3.07 -2.33 0.09", "H -3.54 -2.41 -0.89", "H -3.77 -2.71 0.84", "H -2.18 -2.96 0.11", "H -2.20 -0.84 1.36", "H -3.56 1.08 0.58", "H -4.40 0.03 -0.57", "H -4.59 -0.24 1.18", "O -3.73 -0.82 -2.72", "O -1.58 1.44 -2.93", "O -0.72 -1.44 -3.12", "H 1.64 -2.14 -0.67", "Zn 0.31 1.94 -2.40", "Ga 1.20 -1.07 -2.92", "H -0.39 3.60 -0.59", "H -4.02 -0.55 -3.60", "H -6.09 -2.40 -1.90", "O 2.02 -2.18 -1.56", "O 2.26 0.18 -3.91", "O 0.17 3.63 -1.37", "H 2.78 0.85 -3.44", "O -3.15 -3.55 -3.70", "O -4.10 2.97 -1.78", "O -6.13 -3.21 -2.43", "O -2.60 -0.68 -5.49", "Ga -1.36 -3.07 -3.71", "Ga -2.87 2.77 -3.10", "Ga -4.99 -3.11 -3.92", "H -6.40 2.37 -2.18", "H -4.15 3.88 -1.47", "O -3.81 1.99 -4.50", "H 2.02 4.77 -1.18"]}, "run_times": ["the ground state of a slab in VASP, in PBEsol and then r²SCAN and then HSE06, with its answer to a field (125 atoms): 1,421 s on 16 vCPUs (Intel Xeon).", "a core hole of a slab in VASP, in PBEsol and then r²SCAN and then HSE06, 7 runs (125 atoms): 857 to 1,638 s each on 16 vCPUs (AMD EPYC)."]}